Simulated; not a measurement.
{"guest": "C", "face": "CsCl-type RuSi(110)", "about": "C in place of Si, from the face inwards. That bears on whether it gathers at the face of a growing film of RuSi, or is buried in it. The face was cut from the crystal with a = 2.93 Å, with Ru and Si outermost.", "method": "Plane-wave PAW DFT in VASP 6.6.1, with its usual datasets at 450 eV. rev-vdW-DF2 made the structures, from the proposals of the learned potential PET-MAD. RPBE, BEEF-vdW and r²SCAN+rVV10 are single points on those, with all lengths scaled to each one's own lattice. The face is an ideal one, in a small cell with no other defect, and energies are electronic unless they say otherwise. The slab is Ru36Si36, 10.4 Å thick with its lowest 24 atoms held, in a cell of 0.73 nm² by 23.9 Å. Its k-mesh is 3×3 for structures and 4×4 shifted for energies, which are extrapolated from a Gaussian smearing of 0.2 eV, and have a dipole correction. The slab's runs have no spin, and each state was tested for a magnet from one start in rev-vdW-DF2. Against rev-vdW-DF2's, lengths are +0.6% in RPBE, +0.3% in BEEF-vdW, -0.6% in r²SCAN+rVV10. The guest is counted from CH4 less 2 H2, in the gas, and the atom that it replaces from solid Si, which needn't be in equilibrium with this compound.", "search": "One Si atom was replaced in each of 3 of its planes. At each site, PET-MAD relaxed 32 starts up to 1.5 Å off the site, and DFT the lowest one or two that stayed within 2.4 Å of it and left the other atoms on theirs. Any structure in which whole planes of the film had slid was set aside, even if lower, since these values are for the unfaulted film. The guest may be lower between the atoms, on top of the face, or where a neighbour has filled the site, none of which is sought here, and nor is any barrier.", "known_errors": ["Our check against measurements, mostly quoted ones, had only lone atoms in pure metals, with no halogen and only two on a lattice site. It added the interstitials' zero-point energies. For the deepest H's energy against the enthalpy of solution in the bulk, in 14 cases (H), rev-vdW-DF2 was off by a mean 0.11 eV (24% of their mean size), and by 21% in the changes between them, which met our mark. The first figure is 42% in RPBE, 52% in BEEF-vdW and 23% in r²SCAN+rVV10. For the face's state against the deepest, beside the enthalpy of segregation, in 15 cases (C, S, Si and H), rev-vdW-DF2 was off by a mean 0.29 eV (23% of their mean size), and by 56% in the changes between them, which missed our mark. The first figure is 25% in RPBE, 25% in BEEF-vdW and 30% in r²SCAN+rVV10. Those on a lattice site were off by 0.70 eV (50%) and 0.75 eV (79%), against measurements that we had marked beforehand as weak.", "In random samples, the differences between a case's states and tops moved by a mean 0.01 eV (1% of their mean size) and at most 0.10 eV, in 174 cases, with two more k-points each way in rev-vdW-DF2. Lone atoms' formation energies then moved by a mean 0.01 eV (1% of their mean size) and at most 0.14 eV, in 171 cases. The Bader charges' grid wasn't tested.", "Our DFT code, a second code with its own datasets, differed on the energies between states and tops by a mean 0.02 eV (1% of their mean size) and at most 0.14 eV, in 122 cases, and in r²SCAN+rVV10 by a mean 0.02 eV (1% of their mean size) and at most 0.15 eV, in 122 cases. It didn't repeat the formation energies.", "On lattice sites, a larger slab moved those differences in rev-vdW-DF2 by a mean 0.11 eV (13% of their mean size) and at most 0.53 eV, in 18 cases, and the formation energies by a mean 0.09 eV (5% of their mean size) and at most 0.59 eV, in 20 cases.", "Between the atoms, a larger slab moved those differences in rev-vdW-DF2 by a mean 0.08 eV (4% of their mean size) and at most 0.37 eV, in 9 cases, and the formation energies by a mean 0.05 eV (4% of their mean size) and at most 0.20 eV, in 9 cases.", "With three times the starts, on the same potential, 1 of 119 states and 1 of 15 tops were new or over 0.05 eV lower."], "sites": [{"site_under_the_outermost_atoms_Å": 0.0, "the_guest_lies": "beside or over the vacancy, rather than in it", "formation_energy_eV": {"rev-vdW-DF2": 4.17, "RPBE": 4.37, "BEEF-vdW": 4.18, "r²SCAN+rVV10": 4.48, "range": "0.31 eV, 7% of their mean size", "signs": "agree"}, "energy_over_that_at_4.2_Å_eV": {"rev-vdW-DF2": 0.16, "RPBE": 0.06, "BEEF-vdW": 0.02, "r²SCAN+rVV10": 0.13, "range": "0.14 eV, of values near zero", "signs": "too near zero to tell"}, "in_rev-vdW-DF2": {"move_off_the_site_Å": 1.26, "height_over_the_clean_face's_outermost_atoms_Å": 0.04, "nearest_neighbours_Å": {"Ru": [1.92, 1.93, 2.32], "Si": [2.04]}, "bader_charge_e": -0.91, "largest_move_of_a_film_atom_Å": 0.42, "it_and_its_neighbours_Å": "C 0.00 0.00 0.04; Ru -1.87 -0.41 -0.19; Ru 1.71 0.85 -0.19; Si -0.68 1.91 0.21; Ru -0.05 0.15 -2.27"}}, {"site_under_the_outermost_atoms_Å": 2.1, "the_guest_lies": "beside or over the vacancy, rather than in it", "formation_energy_eV": {"rev-vdW-DF2": 4.05, "RPBE": 4.4, "BEEF-vdW": 4.25, "r²SCAN+rVV10": 4.42, "range": "0.37 eV, 9% of their mean size", "signs": "agree"}, "energy_over_that_at_4.2_Å_eV": {"rev-vdW-DF2": 0.04, "RPBE": 0.08, "BEEF-vdW": 0.1, "r²SCAN+rVV10": 0.07, "range": "0.06 eV, of values near zero", "signs": "agree"}, "in_rev-vdW-DF2": {"move_off_the_site_Å": 1.28, "height_over_the_clean_face's_outermost_atoms_Å": -1.25, "nearest_neighbours_Å": {"Ru": [1.98, 1.99, 2.06, 2.09], "Si": [2.13]}, "bader_charge_e": -0.85, "largest_move_of_a_film_atom_Å": 0.48, "it_and_its_neighbours_Å": "C 0.00 0.00 -1.25; Ru 0.37 1.65 -0.22; Ru 1.32 -1.07 -0.21; Ru -0.58 -1.73 -2.21; Ru -1.55 1.02 -2.21; Si -1.20 -0.48 0.44"}}, {"site_under_the_outermost_atoms_Å": 4.2, "the_guest_lies": "beside or over the vacancy, rather than in it", "formation_energy_eV": {"rev-vdW-DF2": 4.01, "RPBE": 4.31, "BEEF-vdW": 4.16, "r²SCAN+rVV10": 4.35, "range": "0.34 eV, 8% of their mean size", "signs": "agree"}, "in_rev-vdW-DF2": {"move_off_the_site_Å": 1.47, "height_over_the_clean_face's_outermost_atoms_Å": -3.21, "nearest_neighbours_Å": {"Si": [1.86], "Ru": [2.07, 2.07, 2.08, 2.08]}, "bader_charge_e": -1.19, "largest_move_of_a_film_atom_Å": 0.38, "it_and_its_neighbours_Å": "C 0.00 0.00 -3.21; Si -1.19 -0.42 -1.84; Ru 0.50 1.75 -2.22; Ru 1.48 -1.04 -2.22; Ru -0.46 -1.73 -4.28; Ru -1.44 1.06 -4.28"}}], "run_times": ["rev-vdW-DF2 single points on a crystal at several volumes in VASP, 2 runs (2 atoms): 370 to 395 s each on 16 vCPUs (AMD EPYC).", "RPBE single points on a crystal at several volumes in VASP, 2 runs (2 atoms): 23 to 31 s each on 16 vCPUs (AMD EPYC).", "BEEF-vdW single points on a crystal at several volumes in VASP, 2 runs (2 atoms): 395 to 431 s each on 16 vCPUs (AMD EPYC).", "r²SCAN+rVV10 single points on a crystal at several volumes in VASP, 2 runs (2 atoms): 89 to 367 s each on 16 vCPUs (AMD EPYC).", "a search with the learned potential PET-MAD, 4 runs (72 atoms): 56 to 72 s each on 16 vCPUs (AMD EPYC).", "rev-vdW-DF2 relaxation of a slab in VASP, with the learned potential PET-MAD choosing the steps, 8 runs (72 atoms): 965 to 1,447 s each on 16 vCPUs (AMD EPYC, Intel Xeon).", "rev-vdW-DF2 single point on a slab in VASP, with Bader's charges by critic2, 5 runs (72 atoms): 531 to 876 s each on 16 vCPUs (AMD EPYC, Intel Xeon).", "RPBE, BEEF-vdW and r²SCAN+rVV10 single points on a slab in VASP, 4 runs (72 atoms): 2,144 to 3,852 s each on 16 vCPUs (AMD EPYC).", "rev-vdW-DF2 test for spin in VASP, 4 runs (72 atoms): 1,501 to 4,299 s each on 16 vCPUs (AMD EPYC, Intel Xeon).", "rev-vdW-DF2 relaxation of a molecule, and its single points in four functionals, in VASP, 2 runs (2 to 5 atoms): 132 to 153 s each on 16 vCPUs (AMD EPYC)."]}